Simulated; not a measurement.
{"formula": "Sr2Pd4Ga3Si", "space_group": "P-4m2", "property": "Bader charges", "method": {"name": "r²SCAN, with Bader's analysis of the density", "program": "our DFT code", "known_error": "In our tests on over 100 crystals, our DFT code's and VASP's mean charges of an element differed by 0.01 e in the median, and by about 0.3 e at most, in perchlorates, where our DFT code's match a calculation with all the electrons."}, "notes": ["Sites are numbered by element in the order of the structure's list, and are given only where an element's atoms differ by 0.05 e or more.", "A Bader charge is not an oxidation state: in a salt it's usually smaller, and in an alloy it also counts how the atoms share the space.", "Our own script averages the atoms' charges, and gives any maximum of the density on a bond between two like atoms of a non-metal or metalloid to those atoms.", "Electrons between the atoms, as in an electride, count as an atom's unless the density has a maximum there."], "values": {"mean_charges_e": {"Sr": 1.41, "Pd": -0.9, "Ga": 0.23, "Si": 0.09}, "charges_of_unlike_sites_e": {"Pd1": -0.76, "Pd2": -0.75, "Pd3": -1.05, "Ga1": 0.3, "Ga2": 0.2}, "mean_basin_volumes_Å3": {"Sr": 18.1, "Pd": 22.8, "Ga": 16.8, "Si": 18.1}}, "structure": {"cell": {"a": 4.433, "c": 9.973}, "sites": [["Sr", "2g", 0, 0.5, 0.2498], ["Pd", "1a", 0, 0, 0], ["Pd", "1b", 0.5, 0.5, 0], ["Pd", "2g", 0, 0.5, 0.6198], ["Ga", "1c", 0.5, 0.5, 0.5], ["Ga", "2g", 0, 0.5, 0.8775], ["Si", "1d", 0, 0, 0.5]], "relaxed_in": "r²SCAN", "starting_structure": "a calculated one from the Alexandria database"}, "ground_state": {"method": "r²SCAN", "program": "our DFT code", "energy_above_hull_meV_per_atom": 38, "magnetic_order": "none"}, "run_times": {"this_property": ["Our DFT code, r²SCAN single point with Bader charges (10 atoms, 432 k-points): 35 s on 4 vCPUs (AMD EPYC)."]}}